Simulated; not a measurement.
{"formula": "Eu6TeO12", "space_group": "R-3", "property": "band gap and magnetic moments under pressure", "method": {"name": "r²SCAN, from cells of slightly less and more volume with the shape and atoms relaxed, at 0 K", "program": "dft", "known_error": "In our tests of r²SCAN on nine mostly stiff crystals without moments, the gap's dE/d ln V was on average 1.0 eV from the measured one and its dE/dP 7 meV per GPa, though a soft crystal's error per GPa can be many times that, and those tests say nothing of a magnet's slopes."}, "notes": ["The slopes leave out spin–orbit coupling, which can change them.", "The remaining notes are on the crystal's structure and ground state.", "r²SCAN puts Eu's filled 4f levels too high, which narrows the gap of a compound of divalent Eu or closes it, and its volume can be 5% too small. It also binds trivalent Eu too weakly, by about 0.6 eV for each Eu atom beyond its usual error, in our test against measurement.", "Beside the open 4f shell of trivalent Ce, Eu or Yb, the gap in r²SCAN usually opens at the 4f levels, and was 4 to 8 times too narrow in our tests on five oxides.", "r²SCAN can choose the wrong magnetic order, or give one to a crystal that really has none."], "caution": "Some of these results are doubtful; see the notes after them.", "structure": {"cell": {"a": 9.94, "c": 9.584}, "sites": [["Eu", "18f", 0.0459, 0.2556, 0.6495], ["Te", "3a", 0, 0, 0], ["O", "18f", 0.0325, 0.2262, 0.4023], ["O", "18f", 0.0443, 0.1834, 0.8914]], "relaxed_in": "r²SCAN", "starting_structure": "a guess, made by putting other elements into another crystal's structure, and relaxing or resizing it with learned potentials"}, "values": {"gap_slope_with_pressure_meV_per_GPa": null, "gap_slope_with_log_volume_eV": null, "least_direct_gap_slope_with_log_volume_eV": 0.07, "log_moment_slope_with_log_volume": 0.13, "hydrostatic_bulk_modulus_GPa": 139}, "ground_state": {"method": "r²SCAN", "program": "dft", "energy_above_hull_meV_per_atom": 0, "band_gap_eV": 0.26, "band_gap_with_spin_orbit_eV": 0.27, "magnetic_order": "ferromagnetic"}, "notes_on_the_results": {"notes": ["With 1% less and more volume (steps of 0.01 in ln V), and the shape and atoms relaxed, in the same magnetic order, the pressure changes by +1.43 and −1.36 GPa, which is a bulk modulus of 139 GPa. Each 1% of volume changes a by 0.32% and c by 0.35%.", "The r²SCAN gap changes by −1 meV when squeezed and by −4 meV when stretched. Those make no single slope, as the bottom of the conduction bands moves to another k-point when stretched. The squeezed side alone gives a dE/d ln V of 0.08 eV and the stretched side −0.36, and neither counts as a result.", "The least direct gap changes by −1 meV when squeezed and by 0 meV when stretched, so its dE/d ln V is 0.07 eV and its dE/dP is −0.5 meV per GPa.", "The integral of the spin density's size, which is 2.01 μB per atom, changes by −0.13% when squeezed and by +0.13% when stretched, so d ln m/d ln V is 0.13. The net moment doesn't change.", "A slope of under 1 eV in the volume is within the method's error, so even its sign is unsure.", "The remaining notes are on the crystal's structure and ground state.", "Its Eu has a moment of about 6 μB, which marks it as trivalent, or nearly so. The real trivalent ion has no moment in its ground state, since its orbital moment, which is left out here, cancels its spin. r²SCAN also puts its one empty majority-spin 4f level at or just above the Fermi level, which closes any real gap or makes it far too narrow."]}, "run_times": {"this_property": ["r²SCAN relaxation in a fixed cell, 5 runs (19 atoms, 160 k-points, spin-polarised): from 15 s (2 steps) to 25 s (4 steps) on 16 vCPUs, summing to 1.8 min.", "r²SCAN single point with band energies, 3 runs (19 atoms, 160 k-points, spin-polarised): from 18 s to 56 s (both of those: bands at 91 k-points) on 16 vCPUs, summing to 93 s.", "Together these used 53 vCPU-minutes."]}}